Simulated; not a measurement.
{"material": "an amorphous solid of 62.5% Al₂O₃, 37.5% P₂O₅ by moles", "nominal_atomic_percent": {"Al": 21.74, "O": 65.22, "P": 13.04}, "how_its_cells_were_made": "The learned potential PET-MAD-S 1.6 cooled 6 melts of about 100 atoms (starting temperature 3800 to 4000 K) at 83 to 89 K/ps, with its pressure corrected to DFT's, to 45% of their starting temperature, and then to 300 K in a few ps. VASP, in r²SCAN+rVV10 without spin, then relaxed each glass's atoms and volume at 0 K. Springs kept the hot anions from pairing. So fast a quench leaves more disorder than a real glass has, and the composition may really crystallise or unmix.", "cell": "Number 4 of 6. One cell's values scatter about the glass's.", "atoms_in_the_cell": {"Al": 21, "O": 64, "P": 13}, "structure": {"method": "A learned potential's quench, last relaxed in r²SCAN+rVV10 by our DFT code.", "cubic_cell_side_angstrom": 10.783, "positions_angstrom": {"Al": [[8.05, 10.43, 1.24], [6.87, 1.86, 4.95], [2.26, 9.54, 2.46], [1.11, 2.58, 3.38], [6.6, 3.15, 7.54], [1.8, 5.76, 8.04], [5.1, 6.66, 3.73], [6.85, 6.67, 8.15], [7.73, 0.25, 7.53], [1.51, 0.38, 5.07], [8.67, 7.79, 10.3], [8.99, 4.33, 3.86], [1.0, 8.18, 4.43], [2.97, 2.19, 0.84], [9.25, 1.5, 3.57], [3.51, 8.78, 8.51], [10.14, 8.1, 1.73], [1.07, 1.5, 8.09], [10.29, 2.68, 1.18], [4.16, 6.08, 9.39], [7.14, 9.83, 4.1]], "O": [[2.69, 1.55, 4.19], [0.24, 6.57, 7.66], [3.11, 8.11, 1.83], [2.02, 9.63, 4.34], [9.86, 8.37, 8.98], [6.75, 5.1, 7.13], [5.28, 1.31, 4.13], [8.01, 0.49, 4.45], [1.3, 0.52, 6.73], [7.79, 6.7, 0.63], [8.66, 6.3, 8.83], [2.24, 9.53, 9.4], [4.03, 2.31, 2.23], [0.88, 0.76, 9.71], [1.5, 6.55, 4.68], [1.34, 2.32, 1.58], [7.76, 5.29, 4.87], [1.41, 10.1, 0.95], [8.19, 2.81, 4.25], [9.07, 7.15, 2.72], [6.82, 10.35, 10.68], [7.06, 1.6, 6.72], [9.12, 1.03, 1.82], [6.31, 10.34, 8.25], [2.62, 2.38, 8.25], [1.7, 5.97, 1.5], [6.02, 9.83, 5.5], [8.05, 3.28, 8.55], [3.38, 4.72, 8.46], [3.57, 3.3, 10.41], [9.14, 9.1, 0.7], [8.79, 9.9, 6.75], [4.86, 8.97, 9.66], [3.03, 7.09, 8.41], [10.46, 2.6, 8.14], [5.08, 2.91, 8.42], [1.71, 4.07, 4.14], [3.79, 6.29, 0.27], [1.61, 4.86, 6.49], [8.88, 7.43, 6.77], [4.62, 8.03, 4.72], [0.67, 8.48, 2.74], [9.47, 2.56, 10.45], [6.03, 7.69, 6.86], [10.64, 4.48, 0.79], [3.7, 10.66, 2.66], [10.17, 3.14, 2.93], [3.83, 5.96, 2.75], [6.54, 6.79, 2.78], [10.33, 4.99, 4.93], [5.27, 5.59, 5.07], [5.8, 6.02, 9.28], [8.19, 4.91, 2.35], [8.76, 0.88, 8.79], [4.01, 9.19, 6.87], [10.55, 6.96, 0.36], [8.18, 8.52, 4.71], [7.02, 9.77, 2.43], [0.2, 1.17, 4.15], [3.17, 0.7, 10.7], [7.23, 8.29, 9.3], [6.11, 3.42, 5.67], [10.56, 8.73, 5.53], [1.29, 5.47, 9.79]], "P": [[9.73, 7.15, 8.1], [6.51, 4.91, 5.59], [9.09, 8.73, 5.88], [1.07, 5.1, 5.07], [3.67, 3.24, 8.88], [5.17, 8.66, 6.02], [0.62, 5.67, 0.34], [4.0, 1.23, 3.32], [7.87, 6.38, 2.11], [9.19, 2.35, 8.98], [6.28, 9.53, 9.54], [3.15, 6.62, 1.58], [1.92, 10.64, 10.39]]}}, "density": {"method": "The volume that VASP's r²SCAN+rVV10 gave after the learned potential's quench.", "known_error": "It was 4% from the measured density (root mean square) in 45 oxide glasses and dense films.", "g_per_cm3": 2.64}, "thermal_conductivity": {"method": "Calculated by the harmonic theory of Allen and Feldman, in r²SCAN+rVV10 without spin, by our plane-wave PAW DFT code. That relaxed the cell's atoms again at its volume, to 0.003 eV/Å, and found its force constants by perturbation theory, at 500 eV and Γ. They were interpolated to 4×4×4 wavevectors, with the long-ranged forces of the Born charges. A mode's diffusivity sums its couplings to the others by the heat flux, and we gave that sum's delta function a Gaussian's standard deviation of 1.6 meV, which is four spacings of the lower half of the modes. The modes have Bose–Einstein statistics, and the structure is frozen at every temperature. Anharmonicity, the long free paths of sound waves, any electrons' heat and a film's interfaces are left out.", "known_error": "It usually reads low, and it failed its check on films. For about 55 bulk oxide glasses at room temperature, it gave a median 0.8 of the measured value, and 0.65 to 1.1 for eight in ten. About a quarter of those were measured as diffusivities, which we multiplied by our own heat capacities. For 19 oxide and nitride films the median was 0.8 too, but that range was 0.5 to 1.6, and it predicted the changes between one laboratory's films no better than assuming none. In–Zn and In–Ga–Zn oxides read 0.45 to 0.75, and no oxide of Hf or Zr could be checked. Other temperatures are nearly unchecked, and the cold values can be much lower still, as Si₃N₄'s was at 100 K.", "at_300_k_w_per_m_k": 0.925, "along_x_y_and_z_at_300_k_w_per_m_k": [0.853, 0.815, 1.11], "by_temperature_w_per_m_k": {"100 K": 0.438, "150 K": 0.622, "200 K": 0.756, "250 K": 0.853, "300 K": 0.925, "400 K": 1.02, "500 K": 1.08, "600 K": 1.12}}, "dielectric_response": {"method": "Perturbation theory in r²SCAN+rVV10 by our DFT code, on a shifted 2×2×2 mesh, with the ions' part from the harmonic modes at Γ. One soft mode can dominate that part in a cell.", "known_error": "These weren't themselves checked against measurements. In 356 oxide cells both constants were a median 2% above those of a method in VASP, whose static constant erred by about 25% against measured oxides. That one was 1.6 to 1.8 times too high for five of nine films with much La or Zr, and only 0.4 to 0.6 of the four highest measured constants, those of Nb₂O₅, SrTa₂O₆, LaLuO₃ and a bismuth borate.", "electronic_dielectric_constant": 2.38, "static_dielectric_constant": 5.35, "mean_born_charges_e": {"Al": 2.8, "O": -1.62, "P": 3.47}}, "run_times": ["r²SCAN+rVV10 relaxation, perturbation theory with a field and Allen–Feldman sums in our DFT code (98 atoms): 386 s on 16 vCPUs (AMD EPYC)."]}